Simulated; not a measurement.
{"formula": "TiMn3Pd12", "space_group": "P4/mmm", "property": "Bader charges", "method": {"name": "r²SCAN, with Bader's analysis of the density", "program": "our DFT code", "known_error": "In our tests on over 100 crystals, our DFT code's and VASP's mean charges of an element differed by 0.01 e in the median, and by about 0.3 e at most, in perchlorates, where our DFT code's match a calculation with all the electrons."}, "notes": ["Sites are numbered by element in the order of the structure's list, and are given only where an element's atoms differ by 0.05 e or more.", "A Bader charge is not an oxidation state: in a salt it's usually smaller, and in an alloy it also counts how the atoms share the space.", "Our own script averages the atoms' charges, and gives any maximum of the density on a bond between two like atoms of a non-metal or metalloid to those atoms.", "Electrons between the atoms, as in an electride, count as an atom's unless the density has a maximum there.", "The remaining notes are on the crystal's structure and ground state.", "r²SCAN can give a metal moments that are too large, or that the real one lacks, and can choose the wrong order."], "caution": "The crystal's structure or ground state is in some doubt; see the notes after the results.", "structure": {"cell": {"a": 3.902, "c": 15.59}, "sites": [["Ti", "1a", 0, 0, 0], ["Mn", "1b", 0, 0, 0.5], ["Mn", "2g", 0, 0, 0.2509], ["Pd", "1c", 0.5, 0.5, 0], ["Pd", "1d", 0.5, 0.5, 0.5], ["Pd", "2h", 0.5, 0.5, 0.2487], ["Pd", "4i", 0, 0.5, 0.1223], ["Pd", "4i", 0, 0.5, 0.375]], "relaxed_in": "r²SCAN", "starting_structure": "a calculated one from the Alexandria database"}, "values": {"mean_charges_e": {"Ti": 1.6, "Mn": 0.96, "Pd": -0.37}, "charges_of_unlike_sites_e": {"Pd1": -0.46, "Pd2": -0.32, "Pd3": -0.35, "Pd4": -0.42, "Pd5": -0.33}, "mean_basin_volumes_Å3": {"Ti": 9.5, "Mn": 10.9, "Pd": 16.3}}, "ground_state": {"method": "r²SCAN", "program": "our DFT code", "energy_above_hull_meV_per_atom": 4, "magnetic_order": "antiferromagnetic", "kind_of_order_is_decided_in_this_method": false}, "notes_on_the_results": {"notes": ["The remaining notes are on the crystal's structure and ground state.", "The magnetic order is undecided, since the lowest states are too close to rank with confidence."]}, "run_times": {"this_property": ["Our DFT code, r²SCAN single point with Bader charges (32 atoms, 576 k-points, spin-polarised): 3.8 min on 16 vCPUs (AMD EPYC)."]}}